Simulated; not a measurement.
{"formula": "C12H12N2O5SZn", "space_group": "P-1", "property": "effective masses", "method": {"name": "r²SCAN+rVV10 without spin–orbit coupling or phonons, as the bare bands' conductivity masses, averaged over each edge's carriers at 300 K", "program": "The DFT code and BoltzTraP2 26.3.1"}, "notes": ["A carrier's mass is the harmonic mean over directions.", "The distance to the next band is the least at one k-point, among the states within 0.1 eV of the edge.", "A density-of-states mass gives the effective density of states at 300 K, and can lie under the conductivity mass where a band isn't parabolic.", "Values are capped at 50 mₑ. A heavier mass is only rough, and the interpolation's noise can make it far too light.", "Coordinates of k are in the reciprocal axes of the conventional cell.", "The remaining notes are on the crystal's structure and ground state.", "In a crystal of molecules, the gap in r²SCAN+rVV10 was typically 35 to 45% narrower than by G₀W₀ in our tests."], "caution": "The crystal's structure or ground state is in some doubt; see the notes after the results.", "structure": {"cell": {"a": 6.936, "b": 10.091, "c": 10.332, "alpha": 65.42, "beta": 79.66, "gamma": 76.09}, "sites": [["N", "2i", 0.2096, 0.2679, 0.1775], ["N", "2i", 0.2185, 0.3292, 0.4067], ["H", "2i", 0.1249, 0.0223, 0.7856], ["H", "2i", 0.1036, 0.9482, 0.9516], ["H", "2i", 0.1983, 0.1206, 0.0903], ["H", "2i", 0.2172, 0.2619, 0.6233], ["H", "2i", 0.2282, 0.3018, 0.8399], ["H", "2i", 0.2597, 0.5092, 0.6067], ["H", "2i", 0.2567, 0.5631, 0.7921], ["H", "2i", 0.2836, 0.7139, 0.3689], ["H", "2i", 0.2958, 0.7419, 0.891], ["H", "2i", 0.3088, 0.7964, 0.1033], ["H", "2i", 0.3946, 0.0634, 0.8455], ["H", "2i", 0.4385, 0.9221, 0.2778], ["Zn", "2i", 0.1355, 0.1521, 0.3961], ["C", "2i", 0.2099, 0.2339, 0.0666], ["C", "2i", 0.228, 0.3371, 0.9255], ["C", "2i", 0.2293, 0.3542, 0.5211], ["C", "2i", 0.2316, 0.4059, 0.1538], ["C", "2i", 0.2362, 0.4386, 0.2757], ["C", "2i", 0.2465, 0.4788, 0.8997], ["C", "2i", 0.2539, 0.4917, 0.5112], ["C", "2i", 0.251, 0.5168, 1.0155], ["C", "2i", 0.2607, 0.5809, 0.2557], ["C", "2i", 0.2672, 0.6058, 0.379], ["C", "2i", 0.2757, 0.6596, 0.9988], ["C", "2i", 0.2807, 0.6908, 0.1141], ["O", "2i", 0.1297, 0.0382, 0.8729], ["O", "2i", 0.1357, 1.0044, 0.6274], ["O", "2i", 0.1558, 0.7698, 0.6088], ["O", "2i", 0.3336, -0.0369, 0.432], ["O", "2i", 0.5207, 0.0979, 0.8086], ["S", "2i", 0.286, 0.8798, 0.5942]], "relaxed_in": "r²SCAN+rVV10", "starting_structure": "a measured one from the Crystallography Open Database"}, "values": {"electron_mass_mₑ": 9.7, "electron_masses_by_direction_mₑ": {"at 9° from c": 4.9, "at 14° from the normal to the bc plane": 10, "normal to the ac plane": "over 50"}, "electron_density_of_states_mass_mₑ": 11, "effective_density_of_conduction_states_at_300_K_per_cm3": 8.5e+20, "conduction_bottom_at": "Γ", "distance_to_the_next_conduction_band_eV": 0.07, "hole_mass_mₑ": "over 50", "hole_masses_by_direction_mₑ": {"along a": 49, "at 11° from the normal to the ac plane": "over 50", "at 12° from the normal to the ab plane": "over 50"}, "hole_density_of_states_mass_mₑ": 17, "effective_density_of_valence_states_at_300_K_per_cm3": 1.7e+21, "valence_top_at": "zone-boundary point k = (0.5, 0.5, 0.5)", "distance_to_the_next_valence_band_eV": 0.42}, "ground_state": {"method": "r²SCAN+rVV10", "program": "dft", "energy_above_hull_meV_per_atom": 204, "magnetic_order": "none"}, "notes_on_the_results": {"notes": ["Electrons, whose edge lies at Γ: 4.93 mₑ at 9° from c, 10.4 at 14° from the normal to the bc plane and 100 normal to the ac plane, with a harmonic mean of 9.71. Their density-of-states mass, with all bands and valleys, is 10.5 mₑ. At the edge's own wavevector, the next band lies 0.27 eV higher. Among the states within 0.1 eV of the edge, that vertical distance falls to about 0.07 eV.", "Holes, whose edge lies at the zone-boundary point k = (0.5, 0.5, 0.5): 48.9 mₑ along a, 530 at 11° from the normal to the ac plane and 1400 at 12° from the normal to the ab plane, with a harmonic mean of 130. Their density-of-states mass, with all bands and valleys, is 16.8 mₑ. At the edge's own wavevector, the next band lies 0.50 eV lower. Among the states within 0.1 eV of the edge, that vertical distance falls to about 0.42 eV.", "The remaining notes are on the crystal's structure and ground state.", "The crystal's relaxation moved far from the starting structure.", "Its volume ends 8% smaller and its cell's a ends 8% shorter than in the measured structure from which it began. The calculation leaves out thermal and zero-point expansion."], "on_the_method": {"known_error": "We have no test on crystals of molecules or on bands as narrow as its electrons' and holes', whose masses depend strongly on the functional, and whose real carriers often hop as small polarons."}}, "run_times": {"this_property": ["r²SCAN+rVV10 single point with band energies, 5 runs (66 atoms, 18 k-points): from 24 s (bands at 148 k-points) to 2.5 min (bands at 298 k-points) on 16 vCPUs, summing to 6.0 min.", "BoltzTraP2, band interpolation and Boltzmann transport (66 atoms, 5 bands, 448 irreducible k-points): 5 s on 4 vCPUs (AMD EPYC).", "Together these used 97 vCPU-minutes."]}}